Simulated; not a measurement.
{"formula": "SbO2", "space_group": "Pna2_1", "property": "relaxed structure and ground state", "method": {"name": "rVV10", "program": "VASP 6.6.1", "in_general": "The crystal is relaxed with density functional theory in VASP, a plane-wave PAW code, using rVV10, a nonlocal van der Waals functional, with spin. DFT starts from a learned potential's guess (PET-MAD or PET-OMat) where that lies near the starting structure, and from the starting structure too where the guess goes far. A few collinear magnetic orders are tried wherever a moment survives, and the relaxation keeps the starting symmetry unless such an order lowers it. All this is at 0 K, for perfectly ordered crystals, without zero-point energy, spin–orbit coupling or a Hubbard U. VASP gives the energies, forces and stresses, and our own optimiser moves the atoms and the cell, with the stress corrected for the finite cutoff.", "caveats": ["This is the usual orthorhombic Sb₂O₄. An early report has it as cubic."]}, "structure": {"cell": {"a": 5.574, "b": 4.916, "c": 11.977}, "sites": [["Sb", "4a", 0.0243, 0.0325, 0], ["Sb", "4a", 0.1269, 0.5016, 0.248], ["O", "4a", 0.079, 0.8025, 0.808], ["O", "4a", 0.1491, 0.6653, 0.4063], ["O", "4a", 0.1569, 0.2989, 0.6872], ["O", "4a", 0.1818, 0.342, 0.0933]], "relaxed_in": "rVV10", "starting_structure": "a measured one from the Crystallography Open Database", "before_relaxation": {"space_group": "Pna2_1", "cell": {"a": 5.434, "b": 4.809, "c": 11.779}, "sites": [["Sb", "4a", 0.0225, 0.0358, 0], ["Sb", "4a", 0.1273, 0.5008, 0.2483], ["O", "4a", 0.0822, 0.7979, 0.8052], ["O", "4a", 0.1482, 0.668, 0.4076], ["O", "4a", 0.1512, 0.2946, 0.6912], ["O", "4a", 0.1825, 0.3428, 0.0952]]}}, "values": {"volume_Å3_per_atom": 13.67, "density_g_per_cm3": 6.22, "formation_energy_eV_per_atom": -1.464, "band_gap_eV": 1.86, "least_direct_gap_eV": 1.86, "magnetic_order": "none"}, "measured": ["Measured at an unlisted temperature: a = 5.434 Å, b = 4.809 Å and c = 11.779 Å (Amador et al., Inorganic Chemistry, 1988; COD 9012516). The relaxed volume is 6.6% larger. In the measured cell, the relaxed fractional coordinates put every atom within 0.06 Å of its measured place."], "notes_on_the_results": {"notes": ["Relaxed SbO₂: space group Pna2_1, 24 atoms in the primitive cell, 13.67 Å³ per atom, 6.22 g/cm³", "Neighbours: Sb1 has 6 O (4 at 2.08 to 2.30, 1 at 2.58 and 1 at 2.95 Å) [1 more O at 3.08 Å]. Sb2 has 6 O at 2.00 to 2.06 Å [SbO₆ octahedron, angles 79 to 101°]. O1 has 3 Sb (1 at 2.02, 1 at 2.04 and 1 at 2.58 Å, the nearest two 133° apart). O2 has 3 Sb (1 at 2.06, 1 at 2.10 and 1 at 2.24 Å). O3 has 3 Sb (1 at 2.00, 1 at 2.03 and 1 at 2.95 Å, the nearest two 134° apart). O4 has 3 Sb (1 at 2.04, 1 at 2.08 and 1 at 2.30 Å). The shortest Sb–Sb distance is 3.51 Å.", "Formation energy: −1.464 eV per atom, from rhombohedral Sb (space group R-3m) and O₂ molecules.", "Magnetism: no moments survive from a start with parallel spins.", "Band gap (rVV10): 1.86 eV, direct, at Γ."]}, "run_times": {"this_calculation": ["VASP, rVV10 single point, 2 runs (24 atoms): 2.1 min (18 k-points, spin-polarised, light settings) and 2.1 min (60 k-points) on 32 vCPUs (AMD EPYC).", "The learned potential PET-OMat, finite-difference Hessian to precondition DFT's relaxation (24 atoms): 12 s on 4 vCPUs (Intel Xeon).", "VASP, rVV10 relaxation (24 atoms, 18 k-points, 4 steps): 4.3 min on 32 vCPUs (AMD EPYC).", "VASP, rVV10 single point with band energies (24 atoms, 24 k-points, bands at 83 k-points): 7.9 min on 32 vCPUs (AMD EPYC).", "Together these used 8.7 vCPU-hours."]}}